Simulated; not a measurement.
{"formula": "SrMgBiF", "space_group": "P4/nmm", "property": "relaxed structure and formation energy", "method": {"name": "r²SCAN+rVV10", "program": "our DFT code", "known_error": "On compounds with a large volume per atom in our tests, it missed measured formation enthalpies by 0.06 eV per atom and volumes by 1.7% on average. Its competing phases and elements may have used any of our builds. Put on one zero, their energies agreed within 0.13 meV per atom in nine of ten, but about one magnetic run in fifty ended in another state."}, "notes": ["A learned potential took the relaxation's first steps, and DFT finished it. No distortion of lower symmetry was looked for, except any that an order of spins or orbitals brings, so the crystal may be unstable against one.", "The values with spin–orbit coupling rest on a further run, with no atom moved. All the others leave it out. In our tests on six compounds, our DFT code and VASP differed by 0.01 eV per atom on average in the coupling's effect on the formation energy.", "The hull is built from a list of measured and predicted phases of these elements, in the same method. Most of those were relaxed by a learned potential and then loosely by DFT, which in a few left the potential's cell as it was.", "Without spin–orbit coupling, which lowers free atoms of Tl, Pb, Bi and Po, the cohesive energy is too high.", "Our list of phases has no other structure of this formula, so none was compared.", "Without spin–orbit coupling, the gap in r²SCAN+rVV10 of a compound of Pb, Bi or Po can be far wider than the real one, as it is in PbTe and Bi₂Te₃.", "With spin–orbit coupling a gap in r²SCAN+rVV10 is usually too narrow, so it needn't be nearer the real one than the gap without."], "structure": {"origin_choice": 2, "cell": {"a": 4.508, "c": 9.441}, "sites": [["Sr", "2c", 0.25, 0.25, 0.3763], ["Mg", "2a", 0.75, 0.25, 0], ["Bi", "2c", 0.25, 0.25, 0.8041], ["F", "2b", 0.75, 0.25, 0.5]], "relaxed_in": "r²SCAN+rVV10", "before_relaxation": {"source": "a calculated one from the Alexandria database", "space_group": "P4/nmm", "origin_choice": 2, "cell": {"a": 4.548, "c": 9.709}, "sites": [["Sr", "2c", 0.25, 0.25, 0.374], ["Mg", "2a", 0.75, 0.25, 0], ["Bi", "2c", 0.25, 0.25, 0.8054], ["F", "2b", 0.75, 0.25, 0.5]]}}, "values": {"formation_energy_eV_per_atom": -2.063, "energy_above_hull_meV_per_atom": 14, "cohesive_energy_eV_per_atom": 3.86, "band_gap_eV": 1.24, "gap_is_direct": false, "least_direct_gap_eV": 1.28, "density_g_per_cm3": 5.88, "volume_Å3_per_atom": 23.98, "magnetic_order": "none", "formation_energy_with_spin_orbit_eV_per_atom": -2.045, "band_gap_with_spin_orbit_eV": 0.72, "least_direct_gap_with_spin_orbit_eV": 0.73, "dimensions_of_bonding": 3, "is_polar": false, "nearest_neighbours_Å": {"Sr–F": 2.54, "Mg–Bi": 2.92}, "neighbours": {"Sr": "4 F at 2.54 Å and 4 Bi at 3.61 Å [1 more Bi at 4.04 Å]", "Mg": "4 Bi at 2.92 Å and 4 Mg at 3.19 Å", "Bi": "4 Mg at 2.92 Å and 4 Sr at 3.61 Å [1 more Sr at 4.04 Å]", "F": "4 Sr at 2.54 Å [FSr₄ tetrahedron, angles 102 to 125°]"}, "shortest_distances_of_other_pairs_Å": {"Sr–Sr": 3.95}, "lowest_mixture_of_other_formulas": [{"formula": "SrMg2Bi2", "space_group": "P-3m1", "share_of_atoms": 0.625, "formation_energy_eV_per_atom": -0.753, "structure_is_from": "the Materials Project"}, {"formula": "SrF2", "space_group": "Fm-3m", "share_of_atoms": 0.375, "formation_energy_eV_per_atom": -4.284, "structure_is_from": "the Materials Project"}], "energy_above_that_mixture_meV_per_atom": 14}, "notes_on_the_results": {"notes": ["Through its 4 F, Sr shares edges with 4 Sr, and corners with 4 Sr (Sr–F–Sr 125°). That count leaves out Mg and Bi.", "The formation energy is relative to fcc Sr (ferromagnetic in r²SCAN+rVV10, unlike the real metal; the moments lower that metal by about 8 meV per Sr atom), hcp Mg, rhombohedral Bi and F₂ molecules.", "No moments survive from a start with parallel spins.", "The band gap is indirect, from a point near k = (0.24, 0, 0.46) to Γ. The least direct gap lies at Γ. Here k is in the reciprocal axes of the conventional cell."]}, "run_times": {"relaxation_and_ground_state": ["The learned potential PET-MAD, first guess at the structure, which DFT may not use (8 atoms): 13 s on 4 vCPUs (AMD EPYC).", "Our DFT code, r²SCAN+rVV10 single point, 3 runs (8 atoms): from 6 s (36 k-points) to 12 s (75 k-points, spin-polarised) on 4 vCPUs (AMD EPYC), summing to 28 s.", "Our DFT code, r²SCAN+rVV10 relaxation (8 atoms, 75 k-points, 6 steps): 13 s on 4 vCPUs (AMD EPYC).", "Our DFT code, r²SCAN+rVV10 single point with band energies, 3 runs (8 atoms, 75 k-points): from 7 s (bands at 13 k-points) to 15 s (bands at 59 k-points) on 4 vCPUs (AMD EPYC), summing to 29 s.", "Our DFT code, r²SCAN+rVV10+SOC single point with band energies, 2 runs (8 atoms, 36 k-points): 9 s (with a search for the band edges over many further k-points) and 10 s (bands at 11 k-points) on 16 vCPUs (AMD EPYC).", "Together these used 11 vCPU-minutes."]}}